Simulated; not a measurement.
{"series": "Core levels after adsorption of the compounds MMe3 on AlN(10-10), with one NH₂ on each top Al and one H on each top N", "what_changes": "the central atom M", "about": "These values are gathered from the members' own records, and the series may have further members that aren't given here. A pair of members is compared in the methods that have both. The methods disagree on it if two put it in opposite orders, each by more than any stated margin, and it's otherwise too close to tell if one is within that margin. Signs are counted likewise. A percentage is null where the mean size is within the margin. Agreement between methods doesn't show that they're right.", "quantities": [{"quantity": "shift of the named atom's line from the free molecule's, in eV", "methods_and_checks": ["Plane-wave PAW DFT in VASP 6.6.1, as the difference of total energies with and without a core hole, corrected on a surface for the hole's periodic images. Each functional takes the same structure, which r²SCAN+rVV10 in our DFT code relaxed, mostly from a learned potential's proposal. Each element's binding energies are tied to one measured line, so the functionals' agreement on their size shows little, and it's their changes between members that test them. The runs have a frozen core, and on our test molecules r²SCAN's 2p shifts of Al, Si, P and S were on average 6 to 7% larger than all-electron PySCF's, by up to 0.6 eV, and some metals' were off by as large a share or more. A small shift whose initial- and final-state parts nearly cancel can be off by a larger one. A member with unlike atoms of an element gives the sort that its note names. Unless the quantity names an element, that atom can be of another element from one member to the next, as the one that binds comes first. Outside metals each face has its own zero, its vacuum level, so a change of binding energy between faces includes that of their potentials, and spectra wouldn't show it as it stands. Members can differ in their site and coverage, and their own records have the known errors."], "members": [{"member": "AlMe3", "note": "2p3/2 of Al in AlMe3, bonded to 3 C, and to N of the surface; counted from free AlMe3's Al bonded to 3 C; its sort is unchecked against measurements", "r²SCAN": -3.09, "HSE06": -3.13, "PBEsol": -3.16}, {"member": "GaMe3", "note": "2p3/2 of Ga in GaMe3, bonded to 3 C, and to N of the surface; counted from free GaMe3's Ga bonded to 3 C; its sort is unchecked against measurements", "r²SCAN": -2.93, "HSE06": -2.94, "PBEsol": -2.97}, {"member": "InMe3", "note": "3d5/2 of In in InMe3, bonded to 3 C, and to N of the surface; counted from free InMe3's In bonded to 3 C; its sort is unchecked against measurements", "r²SCAN": -2.63, "HSE06": -2.64, "PBEsol": -2.68}], "agreement": {"margin": 0.1, "all methods": {"on_each_member's_sign": {"agree": 3, "disagree": 0}, "on_each_pair's_order": {"agree": 3, "disagree": 0}}, "HSE06 against r²SCAN": {"on_each_member's_sign": {"agree": 3, "disagree": 0}, "on_each_pair's_order": {"agree": 3, "disagree": 0}, "mean_difference": -0.02, "mean_absolute_difference_as_percent_of_the_mean_size": 0.7, "mean_absolute_difference_in_changes_between_members_as_percent_of_their_mean_size": 6.5}, "PBEsol against r²SCAN": {"on_each_member's_sign": {"agree": 3, "disagree": 0}, "on_each_pair's_order": {"agree": 3, "disagree": 0}, "mean_difference": -0.0533, "mean_absolute_difference_as_percent_of_the_mean_size": 1.8, "mean_absolute_difference_in_changes_between_members_as_percent_of_their_mean_size": 6.5}}}, {"quantity": "C 1s binding energy from the clean face's vacuum level, in eV", "methods_and_checks": ["Plane-wave PAW DFT in VASP 6.6.1, as the difference of total energies with and without a core hole, corrected on a surface for the hole's periodic images. Each functional takes the same structure, which r²SCAN+rVV10 in our DFT code relaxed, mostly from a learned potential's proposal. Each element's binding energies are tied to one measured line, so the functionals' agreement on their size shows little, and it's their changes between members that test them. The runs have a frozen core, and on our test molecules r²SCAN's 2p shifts of Al, Si, P and S were on average 6 to 7% larger than all-electron PySCF's, by up to 0.6 eV, and some metals' were off by as large a share or more. A small shift whose initial- and final-state parts nearly cancel can be off by a larger one. A member with unlike atoms of an element gives the sort that its note names. Unless the quantity names an element, that atom can be of another element from one member to the next, as the one that binds comes first. Outside metals each face has its own zero, its vacuum level, so a change of binding energy between faces includes that of their potentials, and spectra wouldn't show it as it stands. Members can differ in their site and coverage, and their own records have the known errors."], "members": [{"member": "AlMe3", "note": "1s of C in AlMe3, bonded to 3 H and Al; the mean of 1 at 287.04 and 2 at 287.21 in r²SCAN; its sort is unchecked against measurements", "r²SCAN": 287.15, "HSE06": 287.17, "PBEsol": 287.21}, {"member": "GaMe3", "note": "1s of C in GaMe3, bonded to 3 H and Ga; the mean of 1 at 287.38 and 2 at 287.46 in r²SCAN; its sort is unchecked against measurements", "r²SCAN": 287.44, "HSE06": 287.45, "PBEsol": 287.49}, {"member": "InMe3", "note": "1s of C in InMe3, bonded to 3 H and In; its sort is unchecked against measurements", "r²SCAN": 287.49, "HSE06": 287.51, "PBEsol": 287.56}], "agreement": {"margin": 0.1, "all methods": {"on_each_member's_sign": {"agree": 3, "disagree": 0}, "on_each_pair's_order": {"agree": 2, "disagree": 0, "too_close_to_tell": 1}}, "HSE06 against r²SCAN": {"on_each_member's_sign": {"agree": 3, "disagree": 0}, "on_each_pair's_order": {"agree": 2, "disagree": 0, "too_close_to_tell": 1}, "mean_difference": 0.0167, "mean_absolute_difference_as_percent_of_the_mean_size": 0.0, "mean_absolute_difference_in_changes_between_members_as_percent_of_their_mean_size": 2.9}, "PBEsol against r²SCAN": {"on_each_member's_sign": {"agree": 3, "disagree": 0}, "on_each_pair's_order": {"agree": 2, "disagree": 0, "too_close_to_tell": 1}, "mean_difference": 0.06, "mean_absolute_difference_as_percent_of_the_mean_size": 0.0, "mean_absolute_difference_in_changes_between_members_as_percent_of_their_mean_size": 5.9}}}, {"quantity": "shift from the substrate's own line, of a surface atom that the species has changed, in eV", "methods_and_checks": ["Plane-wave PAW DFT in VASP 6.6.1, as the difference of total energies with and without a core hole, corrected on a surface for the hole's periodic images. Each functional takes the same structure, which r²SCAN+rVV10 in our DFT code relaxed, mostly from a learned potential's proposal. Each element's binding energies are tied to one measured line, so the functionals' agreement on their size shows little, and it's their changes between members that test them. The runs have a frozen core, and on our test molecules r²SCAN's 2p shifts of Al, Si, P and S were on average 6 to 7% larger than all-electron PySCF's, by up to 0.6 eV, and some metals' were off by as large a share or more. A small shift whose initial- and final-state parts nearly cancel can be off by a larger one. A member with unlike atoms of an element gives the sort that its note names. Unless the quantity names an element, that atom can be of another element from one member to the next, as the one that binds comes first. Outside metals each face has its own zero, its vacuum level, so a change of binding energy between faces includes that of their potentials, and spectra wouldn't show it as it stands. Members can differ in their site and coverage, and their own records have the known errors."], "members": [{"member": "AlMe3", "note": "1s of surface N bonded to 2 H and Al, and to Al of the species; its sort is unchecked against measurements", "r²SCAN": 1.92, "HSE06": 1.87, "PBEsol": 1.76}, {"member": "GaMe3", "note": "1s of surface N bonded to 2 H and Al, and to Ga of the species; its sort is unchecked against measurements", "r²SCAN": 1.68, "HSE06": 1.64, "PBEsol": 1.55}, {"member": "InMe3", "note": "1s of surface N bonded to 2 H and Al, and to In of the species; its sort is unchecked against measurements", "r²SCAN": 1.47, "HSE06": 1.43, "PBEsol": 1.35}], "agreement": {"margin": 0.1, "all methods": {"on_each_member's_sign": {"agree": 3, "disagree": 0}, "on_each_pair's_order": {"agree": 3, "disagree": 0}}, "HSE06 against r²SCAN": {"on_each_member's_sign": {"agree": 3, "disagree": 0}, "on_each_pair's_order": {"agree": 3, "disagree": 0}, "mean_difference": -0.0433, "mean_absolute_difference_as_percent_of_the_mean_size": 2.6, "mean_absolute_difference_in_changes_between_members_as_percent_of_their_mean_size": 2.2}, "PBEsol against r²SCAN": {"on_each_member's_sign": {"agree": 3, "disagree": 0}, "on_each_pair's_order": {"agree": 3, "disagree": 0}, "mean_difference": -0.137, "mean_absolute_difference_as_percent_of_the_mean_size": 8.1, "mean_absolute_difference_in_changes_between_members_as_percent_of_their_mean_size": 8.9}}}]}